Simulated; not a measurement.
{"formula": "Sc6Ge2P3Se", "space_group": "C2/m", "property": "Bader charges", "method": {"name": "r²SCAN, with Bader's analysis of the density", "program": "our DFT code", "known_error": "In our tests on over 100 crystals, our DFT code's and VASP's mean charges of an element differed by 0.01 e in the median, and by about 0.3 e at most, in perchlorates, where our DFT code's match a calculation with all the electrons."}, "notes": ["Sites are numbered by element in the order of the structure's list, and are given only where an element's atoms differ by 0.05 e or more.", "A Bader charge is not an oxidation state: in a salt it's usually smaller, and in an alloy it also counts how the atoms share the space.", "Our own script averages the atoms' charges, and gives any maximum of the density on a bond between two like atoms of a non-metal or metalloid to those atoms.", "Electrons between the atoms, as in an electride, count as an atom's unless the density has a maximum there."], "values": {"mean_charges_e": {"Sc": 1.65, "Ge": -1.6, "P": -1.77, "Se": -1.38}, "charges_of_unlike_sites_e": {"Sc1": 1.62, "Sc2": 1.64, "Sc3": 1.68}, "mean_basin_volumes_Å3": {"Sc": 11.0, "Ge": 29.8, "P": 27.6, "Se": 28.5}}, "structure": {"cell": {"a": 16.755, "b": 3.738, "c": 7.8, "beta": 103.99}, "sites": [["Sc", "4i", 0.1641, 0, 0.094], ["Sc", "4i", 0.1701, 0, 0.5771], ["Sc", "4i", 0.4995, 0, 0.7617], ["Ge", "4i", 0.3327, 0, 0.1654], ["P", "2a", 0, 0, 0], ["P", "4i", 0.3355, 0, 0.6646], ["Se", "2c", 0, 0, 0.5]], "relaxed_in": "r²SCAN", "starting_structure": "a calculated one from the Alexandria database"}, "ground_state": {"method": "r²SCAN", "program": "our DFT code", "energy_above_hull_meV_per_atom": 70, "magnetic_order": "none"}, "run_times": {"this_property": ["Our DFT code, r²SCAN single point with Bader charges (12 atoms, 450 k-points): 33 s on 16 vCPUs (Intel Xeon)."]}}